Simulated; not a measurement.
{"series": "on several surfaces: first TaCl₅ binds at X–H and loses Cl as HCl; and in this step the grafted group loses Cl as HCl to another X–H", "what_changes": "the surface", "about": "These values are gathered from the members' own records, and the series may have further members that aren't given here. A pair of members is compared in the methods that have both. The methods disagree on it if two put it in opposite orders, each by more than any stated margin, and it's otherwise too close to tell if one is within that margin. Signs are counted likewise. A percentage is null where the mean size is within the margin. Agreement between methods doesn't show that they're right.", "quantities": [{"quantity": "the barrier from the lowest earlier minimum on the surface to the saddle, in eV", "methods_and_checks": ["Plane-wave PAW DFT on slabs in the DFT code, with no zero-point terms. A learned potential proposed the structures, r²SCAN+rVV10 converged them, and any other method is a single point on those. This sort of step missed our check against measurements. Against 4 measured apparent activation energies, of silanes with silica's OH and of water with Al–CH₃, with zero-point terms added, r²SCAN+rVV10 was off by 0.27 eV on average (31% of their mean size), and too low in 2. On the same structures the error was 0.26 eV (30%) in HSE06-D3(BJ), 0.28 eV (33%) in rev-vdW-DF2, 0.48 eV (56%) in RPBE. Of 5 differences over 0.3 eV between those cases, r²SCAN+rVV10 had the right sign in 3, and was off by 0.45 eV (55%) on average. One reference was measured in supercritical CO₂, and one is our slope through two measured rates. No barrier of a metal precursor, or on a nitride, was checked. As a rough test of energies, one molecule's ligand exchanges in r²SCAN+rVV10 released this share of a whole cycle's measured heat, which includes the film's condensation: 72% for Al₂O₃. RPBE has no dispersion term, so can put a state that dispersion binds, as it does a large adsorbed molecule, far too high. The methods' agreement is therefore also counted without it."], "members": [{"member": "amorphous SiO₂ with 4.1 OH per nm²", "note": "Its own record lists a doubt. Its first exchange was kept to paired silanols, and so may be at another site than that exchange's own record has. Its path starts with a bond already parted, so its barrier may be only a later part's. It lies at whichever site of one amorphous patch its own search chose, so a difference from another member can be that of their sites. Its saddle is very loose, or another motion's.", "r²SCAN+rVV10": 0.49, "HSE06-D3(BJ)": 0.48, "rev-vdW-DF2": 0.46, "RPBE": 0.35, "ωB97M-V": 0.49}, {"member": "amorphous Ta₂O₅ with 4.7 OH per nm²", "note": "Its own record lists a doubt. Its step draws two distant sites together, and its energies may be far lower at a closer pair. It lies at whichever site of one amorphous patch its own search chose, so a difference from another member can be that of their sites.", "r²SCAN+rVV10": 0.68, "HSE06-D3(BJ)": 0.86, "rev-vdW-DF2": 0.66, "RPBE": 0.8, "ωB97M-V": 0.81}, {"member": "hydroxylated hexagonal La₂O₃(0001), with 10.0 OH per nm²", "note": "Its own record lists a doubt. Its step draws two distant sites together, and its energies may be far lower at a closer pair. Its path starts with a bond already parted, so its barrier may be only a later part's.", "r²SCAN+rVV10": 0.94, "HSE06-D3(BJ)": 0.92, "rev-vdW-DF2": 0.85, "RPBE": 0.5, "ωB97M-V": 1.08}, {"member": "hydroxylated α-Al₂O₃(0001), with 15.3 bridging OH per nm²", "note": "Its own record lists a doubt. Its path starts with a bond already parted, so its barrier may be only a later part's.", "r²SCAN+rVV10": 0.62, "HSE06-D3(BJ)": 0.66, "rev-vdW-DF2": 0.58, "RPBE": 0.45, "ωB97M-V": 0.76}, {"member": "θ-TaN(0001), with a full layer of NH in the places of the next N", "note": "No path was found."}], "agreement": {"margin": 0.03, "all methods but RPBE": {"on_each_member's_sign": {"agree": 4, "disagree": 0}, "on_each_pair's_order": {"agree": 6, "disagree": 0}}, "all methods": {"on_each_member's_sign": {"agree": 4, "disagree": 0}, "on_each_pair's_order": {"agree": 5, "disagree": 1}}, "HSE06-D3(BJ) against r²SCAN+rVV10": {"on_each_member's_sign": {"agree": 4, "disagree": 0}, "on_each_pair's_order": {"agree": 6, "disagree": 0}, "mean_difference": 0.0475, "mean_absolute_difference_as_percent_of_the_mean_size": 9.2, "mean_absolute_difference_in_changes_between_members_as_percent_of_their_mean_size": 46.1}, "rev-vdW-DF2 against r²SCAN+rVV10": {"on_each_member's_sign": {"agree": 4, "disagree": 0}, "on_each_pair's_order": {"agree": 6, "disagree": 0}, "mean_difference": -0.045, "mean_absolute_difference_as_percent_of_the_mean_size": 6.6, "mean_absolute_difference_in_changes_between_members_as_percent_of_their_mean_size": 15.6}, "ωB97M-V against r²SCAN+rVV10": {"on_each_member's_sign": {"agree": 4, "disagree": 0}, "on_each_pair's_order": {"agree": 6, "disagree": 0}, "mean_difference": 0.103, "mean_absolute_difference_as_percent_of_the_mean_size": 15.0, "mean_absolute_difference_in_changes_between_members_as_percent_of_their_mean_size": 30.5}, "RPBE against r²SCAN+rVV10": {"on_each_member's_sign": {"agree": 4, "disagree": 0}, "on_each_pair's_order": {"agree": 5, "disagree": 1}, "mean_difference": -0.157, "mean_absolute_difference_as_percent_of_the_mean_size": 31.9, "mean_absolute_difference_in_changes_between_members_as_percent_of_their_mean_size": 121.3}}}, {"quantity": "the largest rise on the whole way from the reactants to the products, any desorption included, in eV", "methods_and_checks": ["Plane-wave PAW DFT on slabs in the DFT code, with no zero-point terms. A learned potential proposed the structures, r²SCAN+rVV10 converged them, and any other method is a single point on those. This sort of step missed our check against measurements. Against 4 measured apparent activation energies, of silanes with silica's OH and of water with Al–CH₃, with zero-point terms added, r²SCAN+rVV10 was off by 0.27 eV on average (31% of their mean size), and too low in 2. On the same structures the error was 0.26 eV (30%) in HSE06-D3(BJ), 0.28 eV (33%) in rev-vdW-DF2, 0.48 eV (56%) in RPBE. Of 5 differences over 0.3 eV between those cases, r²SCAN+rVV10 had the right sign in 3, and was off by 0.45 eV (55%) on average. One reference was measured in supercritical CO₂, and one is our slope through two measured rates. No barrier of a metal precursor, or on a nitride, was checked. As a rough test of energies, one molecule's ligand exchanges in r²SCAN+rVV10 released this share of a whole cycle's measured heat, which includes the film's condensation: 72% for Al₂O₃. RPBE has no dispersion term, so can put a state that dispersion binds, as it does a large adsorbed molecule, far too high. The methods' agreement is therefore also counted without it."], "members": [{"member": "amorphous SiO₂ with 4.1 OH per nm²", "note": "Its own record lists a doubt. Its first exchange was kept to paired silanols, and so may be at another site than that exchange's own record has. Its path starts with a bond already parted, so its barrier may be only a later part's. It lies at whichever site of one amorphous patch its own search chose, so a difference from another member can be that of their sites.", "r²SCAN+rVV10": 0.9, "HSE06-D3(BJ)": 0.81, "rev-vdW-DF2": 0.75, "RPBE": 0.35, "ωB97M-V": 0.83}, {"member": "amorphous Ta₂O₅ with 4.7 OH per nm²", "note": "Its own record lists a doubt. Its step draws two distant sites together, and its energies may be far lower at a closer pair. It lies at whichever site of one amorphous patch its own search chose, so a difference from another member can be that of their sites.", "r²SCAN+rVV10": 0.68, "HSE06-D3(BJ)": 0.86, "rev-vdW-DF2": 0.66, "RPBE": 0.8, "ωB97M-V": 0.81}, {"member": "hydroxylated hexagonal La₂O₃(0001), with 10.0 OH per nm²", "note": "Its own record lists a doubt. Its step draws two distant sites together, and its energies may be far lower at a closer pair. Its path starts with a bond already parted, so its barrier may be only a later part's.", "r²SCAN+rVV10": 1.32, "HSE06-D3(BJ)": 1.34, "rev-vdW-DF2": 1.12, "RPBE": 0.62, "ωB97M-V": 1.3}, {"member": "hydroxylated α-Al₂O₃(0001), with 15.3 bridging OH per nm²", "note": "Its own record lists a doubt. Its path starts with a bond already parted, so its barrier may be only a later part's.", "r²SCAN+rVV10": 0.78, "HSE06-D3(BJ)": 0.79, "rev-vdW-DF2": 0.69, "RPBE": 0.45, "ωB97M-V": 0.79}, {"member": "θ-TaN(0001), with a full layer of NH in the places of the next N", "note": "No path was found."}], "agreement": {"margin": 0.03, "all methods but RPBE": {"on_each_member's_sign": {"agree": 4, "disagree": 0}, "on_each_pair's_order": {"agree": 3, "disagree": 2, "too_close_to_tell": 1}}, "all methods": {"on_each_member's_sign": {"agree": 4, "disagree": 0}, "on_each_pair's_order": {"agree": 2, "disagree": 4}}, "HSE06-D3(BJ) against r²SCAN+rVV10": {"on_each_member's_sign": {"agree": 4, "disagree": 0}, "on_each_pair's_order": {"agree": 3, "disagree": 2, "too_close_to_tell": 1}, "mean_difference": 0.03, "mean_absolute_difference_as_percent_of_the_mean_size": 8.2, "mean_absolute_difference_in_changes_between_members_as_percent_of_their_mean_size": 40.2}, "rev-vdW-DF2 against r²SCAN+rVV10": {"on_each_member's_sign": {"agree": 4, "disagree": 0}, "on_each_pair's_order": {"agree": 5, "disagree": 0, "too_close_to_tell": 1}, "mean_difference": -0.115, "mean_absolute_difference_as_percent_of_the_mean_size": 12.5, "mean_absolute_difference_in_changes_between_members_as_percent_of_their_mean_size": 29.4}, "ωB97M-V against r²SCAN+rVV10": {"on_each_member's_sign": {"agree": 4, "disagree": 0}, "on_each_pair's_order": {"agree": 4, "disagree": 0, "too_close_to_tell": 2}, "mean_difference": 0.0125, "mean_absolute_difference_as_percent_of_the_mean_size": 6.3, "mean_absolute_difference_in_changes_between_members_as_percent_of_their_mean_size": 30.9}, "RPBE against r²SCAN+rVV10": {"on_each_member's_sign": {"agree": 4, "disagree": 0}, "on_each_pair's_order": {"agree": 2, "disagree": 4}, "mean_difference": -0.365, "mean_absolute_difference_as_percent_of_the_mean_size": 46.2, "mean_absolute_difference_in_changes_between_members_as_percent_of_their_mean_size": 131.4}}}, {"quantity": "the reaction energy, in eV", "methods_and_checks": ["Plane-wave PAW DFT on slabs in the DFT code, with no zero-point terms. A learned potential proposed the structures, r²SCAN+rVV10 converged them, and any other method is a single point on those. This sort of step missed our check against measurements. Against 4 measured apparent activation energies, of silanes with silica's OH and of water with Al–CH₃, with zero-point terms added, r²SCAN+rVV10 was off by 0.27 eV on average (31% of their mean size), and too low in 2. On the same structures the error was 0.26 eV (30%) in HSE06-D3(BJ), 0.28 eV (33%) in rev-vdW-DF2, 0.48 eV (56%) in RPBE. Of 5 differences over 0.3 eV between those cases, r²SCAN+rVV10 had the right sign in 3, and was off by 0.45 eV (55%) on average. One reference was measured in supercritical CO₂, and one is our slope through two measured rates. No barrier of a metal precursor, or on a nitride, was checked. As a rough test of energies, one molecule's ligand exchanges in r²SCAN+rVV10 released this share of a whole cycle's measured heat, which includes the film's condensation: 72% for Al₂O₃. RPBE has no dispersion term, so can put a state that dispersion binds, as it does a large adsorbed molecule, far too high. The methods' agreement is therefore also counted without it."], "members": [{"member": "amorphous SiO₂ with 4.1 OH per nm²", "note": "Its own record lists a doubt. Its first exchange was kept to paired silanols, and so may be at another site than that exchange's own record has. Its path starts with a bond already parted, so its barrier may be only a later part's. It lies at whichever site of one amorphous patch its own search chose, so a difference from another member can be that of their sites.", "r²SCAN+rVV10": 0.72, "HSE06-D3(BJ)": 0.68, "rev-vdW-DF2": 0.61, "RPBE": 0.09, "ωB97M-V": 0.66}, {"member": "amorphous Ta₂O₅ with 4.7 OH per nm²", "note": "Its own record lists a doubt. Its step draws two distant sites together, and its energies may be far lower at a closer pair. It lies at whichever site of one amorphous patch its own search chose, so a difference from another member can be that of their sites.", "r²SCAN+rVV10": 0.47, "HSE06-D3(BJ)": 0.55, "rev-vdW-DF2": 0.49, "RPBE": 0.5, "ωB97M-V": 0.43}, {"member": "hydroxylated hexagonal La₂O₃(0001), with 10.0 OH per nm²", "note": "Its own record lists a doubt. Its step draws two distant sites together, and its energies may be far lower at a closer pair. Its path starts with a bond already parted, so its barrier may be only a later part's.", "r²SCAN+rVV10": 1.03, "HSE06-D3(BJ)": 1.08, "rev-vdW-DF2": 0.87, "RPBE": 0.11, "ωB97M-V": 0.98}, {"member": "hydroxylated α-Al₂O₃(0001), with 15.3 bridging OH per nm²", "note": "Its own record lists a doubt. Its path starts with a bond already parted, so its barrier may be only a later part's.", "r²SCAN+rVV10": 0.39, "HSE06-D3(BJ)": 0.43, "rev-vdW-DF2": 0.31, "RPBE": -0.28, "ωB97M-V": 0.37}, {"member": "θ-TaN(0001), with a full layer of NH in the places of the next N", "note": "Its own record lists a doubt.", "r²SCAN+rVV10": 0.22, "rev-vdW-DF2": 0.2, "RPBE": -0.17}], "agreement": {"margin": 0.03, "all methods but RPBE": {"on_each_member's_sign": {"agree": 5, "disagree": 0}, "on_each_pair's_order": {"agree": 10, "disagree": 0}}, "all methods": {"on_each_member's_sign": {"agree": 3, "disagree": 2}, "on_each_pair's_order": {"agree": 6, "disagree": 3, "too_close_to_tell": 1}}, "rev-vdW-DF2 against r²SCAN+rVV10": {"on_each_member's_sign": {"agree": 5, "disagree": 0}, "on_each_pair's_order": {"agree": 10, "disagree": 0}, "mean_difference": -0.07, "mean_absolute_difference_as_percent_of_the_mean_size": 13.8, "mean_absolute_difference_in_changes_between_members_as_percent_of_their_mean_size": 23.1}, "HSE06-D3(BJ) against r²SCAN+rVV10": {"on_each_member's_sign": {"agree": 4, "disagree": 0}, "on_each_pair's_order": {"agree": 6, "disagree": 0}, "mean_difference": 0.0325, "mean_absolute_difference_as_percent_of_the_mean_size": 8.0, "mean_absolute_difference_in_changes_between_members_as_percent_of_their_mean_size": 17.1}, "ωB97M-V against r²SCAN+rVV10": {"on_each_member's_sign": {"agree": 4, "disagree": 0}, "on_each_pair's_order": {"agree": 6, "disagree": 0}, "mean_difference": -0.0425, "mean_absolute_difference_as_percent_of_the_mean_size": 6.5, "mean_absolute_difference_in_changes_between_members_as_percent_of_their_mean_size": 6.0}, "RPBE against r²SCAN+rVV10": {"on_each_member's_sign": {"agree": 3, "disagree": 2}, "on_each_pair's_order": {"agree": 6, "disagree": 3, "too_close_to_tell": 1}, "mean_difference": -0.516, "mean_absolute_difference_as_percent_of_the_mean_size": 93.3, "mean_absolute_difference_in_changes_between_members_as_percent_of_their_mean_size": 111.8}}}]}